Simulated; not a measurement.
{"what": "The passage of one H₂ molecule from the gas through monolayer InSe with no defect.", "series": ["Gases through monolayer InSe with no defect (the gas changes)", "H₂ through openings in monolayer InSe (the opening changes)", "H₂ through sheets with no defect (the sheet changes)"], "method": "Plane-wave PAW DFT in VASP 6.6.1, with Gaussian smearing of 0.01 eV, and a correction of the energy for the cell's dipole. Structures, and every value that names no other method, are from r²SCAN+rVV10 on Γ alone, at its own lattice constant. Structures, paths and vibrations are on quicker settings (450 eV, coarser grids and softer datasets), and the values under energies are single points at 500 eV. At each minimum and top the next lower total moment was tried too. So was the next higher, if the free guest and the empty sheet have that much, if moments were opposed, or if the gap for turning a spin was under 1.2 eV. Where a low-lying state had two or more unpaired electrons on separate atoms, one start with those opposed was tried as well. The values of HSE06+D3(BJ), rev-vdW-DF2, RPBE+D3(0) are single points at those structures, from r²SCAN+rVV10's lowest spin state and any of another total within 0.4 eV, and not their own minima or saddles. D3 is added by the library dftd3, with no three-body term. Each value under energies includes the change that r²SCAN+rVV10 gave on a shifted 2×2 k-mesh. The periodic cell is neutral, with one guest, and the sheet free-standing, with no substrate or field. Spin is collinear, with no spin–orbit coupling. Energies are static, with no zero-point or thermal terms, except where they say so.", "search": "The learned potential PET-MAD-S 1.6 proposed the structures. It relaxed the gas from 36 random places and turns within the sheet, each at a fixed height and within 2.5 Å of the cell's middle, and from ten above it. From 6 of the lowest of those in which the gas and the sheet stayed whole, it pulled the gas out to both sides, which gave 6 whole ways through. r²SCAN+rVV10 followed the lowest from end to end, by our own optimiser: each image was relaxed across the path, with a spring to its proposed place, and the saddles of any highest humps were then converged with no spring. A saddle's order was tested only in the gas's own vibrations. Minima were relaxed in r²SCAN+rVV10 with every atom free and the cell fixed. No way was tried on which the gas comes out in pieces or changes atoms with the sheet, and reactions weren't searched for, so a lower route or minimum may exist.", "lab_check": "This kind missed four of its five marks against measurements, in r²SCAN+rVV10, one of them only for want of two rates. The barriers out of bilayer silica's cage for Ar, Kr and Xe are 1% under, 11% over and 22% over those that we infer from release temperatures on Ru (Zhong et al., Adv. Funct. Mater. 29, 1806583), so their rise from Ar to Xe is 57% too steep. Ten wells on graphene are 19% deeper in all than values scaled from graphite's, and neon's twice as deep. Three wells' heights are within 4%. Of twelve measured limits on rates through perfect sheets, ten are met, and for two we have no rate. We found no measured barrier for a known vacancy, boundary or hole, so those are unchecked.", "known_errors": "The search can miss a lower path or minimum. Eight random cases were searched again, harder and from another seed: seven gave the same within 2 meV, and one a top 16% higher. In cells 1.8 times as large, three cases on graphene and h-BN had tops and wells within 7%. The other functionals are at the main one's lattice constant, so part of their spread is strain. In graphene and h-BN, RPBE gains about 0.8 eV for each Å by which the sheet's bonds lengthen in all, which can be most of a low barrier, and rev-vdW-DF2 a third of that. On the chalcogenides that turns the relaxations' noise into up to 0.01 eV, or all of helium's well. ", "definitions": "Energies count from the free, relaxed gas and the empty sheet, unless they say otherwise. The path runs from above the sheet to below it. A height is that of the gas's centre of mass over the sheet's middle plane, as that lies about the opening. A well is a minimum in which the gas is whole, and none of its atoms lies within 1.2 times their covalent radii's sum of one of the sheet's. A minimum that fails that test counts as bonded, but for a noble gas's. The energy that is simply called the well's is that of the lowest before the path's first hump, or where the faces are alike, of any deeper one after its last, whose mirror image would come first. One within the opening is any between the first and last humps, and can lie outside the sheet. The contacts are the shortest, and the tightest for the atoms' covalent radii, and needn't be whole shells. An element's widening is the mean move, away from the gas and within the sheet's plane, of its atom that is nearest to the gas and any up to 0.3 Å further. A tilt is the angle of the molecule's axis from the upward normal.", "empty_sheet": {"cell": "In32Se32", "lattice_constant_A": 4.01, "faces_are_alike": true, "widest_straight_channel_radius_to_the_nuclei_A": 2.31, "cell_moment_muB": 0, "gap_between_the_cells_levels_at_Γ_eV": {"r²SCAN+rVV10": 2.15, "HSE06+D3(BJ)": 2.51}}, "free_gas": {"bonds_A": ["H–H 0.742"], "moment_muB": 0}, "energies": {"top_over_the_free_gas_eV": {"r²SCAN+rVV10": 1.7, "HSE06+D3(BJ)": 1.61, "rev-vdW-DF2": 1.69, "RPBE+D3(0)": 1.78}, "well_over_the_free_gas_eV": {"r²SCAN+rVV10": -0.032, "HSE06+D3(BJ)": -0.068, "rev-vdW-DF2": -0.038, "RPBE+D3(0)": -0.046}, "well_within_the_opening_over_the_free_gas_eV": {"r²SCAN+rVV10": 0.54, "HSE06+D3(BJ)": 0.48, "rev-vdW-DF2": 0.58, "RPBE+D3(0)": 0.58}, "top_over_the_well_eV": {"r²SCAN+rVV10": 1.73, "HSE06+D3(BJ)": 1.68, "rev-vdW-DF2": 1.73, "RPBE+D3(0)": 1.83}, "top_over_the_well_within_the_opening_eV": {"r²SCAN+rVV10": 1.15, "HSE06+D3(BJ)": 1.13, "rev-vdW-DF2": 1.12, "RPBE+D3(0)": 1.2}}, "agreement": {"top_over_the_free_gas": "The 4 functionals span 0.17 eV (10% of r²SCAN+rVV10's value), and agree on the sign.", "well_over_the_free_gas": "The 4 functionals span 0.036 eV (112% of r²SCAN+rVV10's value), and agree on the sign."}, "the_gas's_vibrations_per_cm": {"about": "Harmonic, with the sheet held still, and negative where imaginary. Those under about 100 are within the noise.", "free": [4417], "at_the_top": [280, 289, 904, 906, 4345], "along_the_path": -478}, "what_zero_point_energy_would_add_to_the_top_eV": 0.143, "rates": {"about": "Passages a second through one opening, from the gas at 1 bar, by harmonic transition-state theory with no tunnelling: the prefactor times exp(−top/kT). The prefactor has the ideal gas's free energy, and its vibrations and zero-point energy, free and at the top, with the sheet held still and soft or imaginary modes taken as at least 50 cm⁻¹. It counts one saddle, however many alike there are, and assumes that the opening is empty, so it's rough, by a factor of ten or more. A method whose rate would exceed that at which the gas arrives at the channel is left out.", "at_25_C": {"the_gas's_entropy_J_per_mol_K": 130, "log10_of_arrivals_per_s": 9.3, "log10_of_the_prefactor_per_s": 5.4, "log10_of_the_rate_per_s": {"r²SCAN+rVV10": -23.4, "HSE06+D3(BJ)": -21.9, "rev-vdW-DF2": -23.2, "RPBE+D3(0)": -24.7}, "spread_in_decades": 2.9}, "at_400_C": {"the_gas's_entropy_J_per_mol_K": 154, "log10_of_arrivals_per_s": 9.1, "log10_of_the_prefactor_per_s": 6.4, "log10_of_the_rate_per_s": {"r²SCAN+rVV10": -6.4, "HSE06+D3(BJ)": -5.7, "rev-vdW-DF2": -6.3, "RPBE+D3(0)": -7.0}, "spread_in_decades": 1.3}}, "well_before_the_top": {"height_A": 5.65, "tilt_degrees": 77, "own_bonds_A": ["H–H 0.743"], "closest_contacts_A": ["H to Se 3.47", "H to Se 3.67", "H to Se 3.79", "H to Se 3.86"], "bader_charge_e": 0.0, "largest_move_of_a_sheet_atom_A": 0.01, "cell_moment_muB": 0, "gap_between_the_cells_levels_at_Γ_eV": {"r²SCAN+rVV10": 2.14, "HSE06+D3(BJ)": 2.51}}, "well_within_the_opening": {"height_A": 0.0, "tilt_degrees": 87, "own_bonds_A": ["H–H 0.756"], "closest_contacts_A": ["H to In 2.50", "H to In 2.52", "H to In 2.61", "H to In 2.63", "H to In 2.68", "H to In 2.70"], "bader_charge_e": -0.11, "widening_A": {"In": 0.11}, "largest_move_of_a_sheet_atom_A": 0.12, "cell_moment_muB": 0, "gap_between_the_cells_levels_at_Γ_eV": {"r²SCAN+rVV10": 1.97, "HSE06+D3(BJ)": 2.33}}, "top_of_the_path": {"height_A": 2.17, "tilt_degrees": 1, "own_bonds_A": ["H–H 0.740"], "closest_contacts_A": ["H to In 2.43", "H to In 2.43", "H to In 2.44", "H to In 2.64", "H to In 2.65", "H to In 2.65"], "bader_charge_e": -0.08, "widening_A": {"In": 0.09}, "largest_move_of_a_sheet_atom_A": 0.19, "cell_moment_muB": 0, "gap_between_the_cells_levels_at_Γ_eV": {"r²SCAN+rVV10": 2.04, "HSE06+D3(BJ)": 2.41}, "energy_of_deforming_the_sheet_alone_eV": 0.27}, "path": {"about": "In r²SCAN+rVV10 on the quicker settings and the coarser mesh, with the smearing's entropy. Here energies count from the first image, in which the gas is already near the sheet, at about -0.03 eV from the free gas. The images include the saddles that were climbed. The others are only roughly relaxed, on springs, and can lie a few per cent over those. Of two humps that mirror each other only one was climbed. ", "images_height_A": [5.91, 5.36, 4.81, 4.29, 3.76, 3.27, 2.73, 2.17, 1.63, 1.08, 0.55, 0.0, -0.54, -1.08, -1.62, -2.16, -2.72, -3.24, -3.79, -4.31, -4.81, -5.36, -5.91], "images_eV": [0.0, 0.01, 0.06, 0.2, 0.5, 0.92, 1.4, 1.64, 1.39, 0.95, 0.67, 0.58, 0.67, 0.95, 1.39, 1.65, 1.41, 0.94, 0.5, 0.2, 0.06, 0.0, 0.0], "images_tilt_degrees": [85, 85, 85, 67, 53, 14, 7, 1, 2, 3, 7, 6, 3, 0, 1, 4, 5, 24, 38, 59, 89, 88, 88], "saddles": [{"height_A": 2.17, "eV": 1.64}]}, "structures": {"about": "Cartesian positions in Å, from r²SCAN+rVV10, of the guest and then of 24 of the sheet's atoms about its way.", "cell": [[16.041, 0.0, 0.0], [-8.021, 13.892, 0.0], [0.0, 0.0, 19.0]], "empty": ["In 0.00 2.32 1.39", "In 0.00 2.31 -1.39", "Se 2.00 1.16 2.68", "Se 2.01 1.16 -2.68", "Se 0.00 4.63 2.68", "Se 0.00 4.63 -2.68", "In 2.01 -1.16 1.39", "In 2.01 -1.16 -1.39", "Se 4.01 -2.32 2.68", "Se 4.01 -2.32 -2.68", "In 4.01 2.32 1.39", "In 4.01 2.31 -1.39", "Se -4.01 -2.32 2.68", "Se -4.01 -2.32 -2.68", "In -4.01 2.32 1.39", "In -4.01 2.32 -1.39", "Se -2.01 1.16 2.68", "Se -2.01 1.16 -2.68", "In 0.00 -4.63 1.39", "In 0.00 -4.63 -1.39", "In -2.01 -1.16 1.39", "In -2.01 -1.16 -1.39", "Se 0.00 -2.32 2.68", "Se 0.00 -2.32 -2.68"], "well_before_the_top": ["H -2.10 -0.77 5.57", "H -1.82 -1.44 5.74", "In 0.00 2.32 1.39", "In 0.00 2.32 -1.39", "Se 2.01 1.16 2.68", "Se 2.00 1.16 -2.68", "Se 0.00 4.63 2.68", "Se 0.00 4.63 -2.68", "In 2.01 -1.16 1.39", "In 2.00 -1.16 -1.39", "Se 4.01 -2.32 2.68", "Se 4.01 -2.31 -2.68", "In 4.01 2.31 1.39", "In 4.01 2.32 -1.39", "Se -4.01 -2.32 2.69", "Se -4.01 -2.31 -2.68", "In -4.01 2.32 1.39", "In -4.01 2.32 -1.39", "Se -2.01 1.16 2.68", "Se -2.01 1.16 -2.68", "In 0.00 -4.63 1.39", "In 0.00 -4.63 -1.39", "In -2.00 -1.16 1.40", "In -2.01 -1.16 -1.38", "Se 0.00 -2.32 2.69", "Se 0.00 -2.31 -2.68"], "well_within_the_opening": ["H 0.32 -0.13 -0.02", "H -0.37 0.17 0.02", "In 0.01 2.44 1.39", "In 0.01 2.44 -1.40", "Se 1.99 1.16 2.61", "Se 2.00 1.16 -2.61", "Se 0.00 4.70 2.76", "Se 0.00 4.69 -2.77", "In 2.09 -1.21 1.40", "In 2.10 -1.21 -1.40", "Se 4.06 -2.34 2.75", "Se 4.06 -2.34 -2.74", "In 4.03 2.33 1.39", "In 4.03 2.33 -1.39", "Se -4.07 -2.35 2.76", "Se -4.06 -2.35 -2.76", "In -4.03 2.32 1.38", "In -4.03 2.32 -1.39", "Se -1.99 1.15 2.60", "Se -1.99 1.15 -2.60", "In 0.00 -4.65 1.39", "In 0.00 -4.65 -1.39", "In -2.11 -1.23 1.39", "In -2.10 -1.22 -1.40", "Se 0.00 -2.31 2.62", "Se 0.00 -2.31 -2.61"], "top_of_the_path": ["H 0.00 0.00 1.84", "H 0.00 0.01 2.58", "In 0.00 2.41 1.48", "In 0.00 2.33 -1.31", "Se 2.17 1.25 2.64", "Se 1.99 1.15 -2.60", "Se 0.00 4.71 2.74", "Se 0.00 4.61 -2.67", "In 2.09 -1.20 1.48", "In 2.02 -1.16 -1.31", "Se 4.08 -2.36 2.75", "Se 4.00 -2.31 -2.66", "In 4.13 2.38 1.34", "In 4.05 2.34 -1.42", "Se -4.08 -2.36 2.75", "Se -4.00 -2.31 -2.67", "In -4.12 2.38 1.34", "In -4.05 2.34 -1.42", "Se -2.16 1.25 2.64", "Se -2.00 1.15 -2.60", "In 0.00 -4.76 1.34", "In 0.00 -4.68 -1.42", "In -2.09 -1.20 1.48", "In -2.02 -1.16 -1.31", "Se 0.00 -2.50 2.64", "Se 0.00 -2.30 -2.60"]}, "run_times": ["r²SCAN+rVV10 relaxations of the perfect sheet's unit in VASP, at eight lattice constants (4 atoms): 684 s on 32 vCPUs (Intel Xeon).", "r²SCAN+rVV10 relaxation in VASP, with any trials of other spin states, 5 runs (64 to 66 atoms): 241 to 1,079 s each on 32 vCPUs (AMD EPYC, Intel Xeon).", "r²SCAN+rVV10 relaxation in VASP, with any trials of other spin states (2 atoms): 126 s on 8 vCPUs (AMD EPYC).", "a search for resting places and paths, by the learned potential PET-MAD-S 1.6 (66 atoms): 669 s on 8 vCPUs (AMD EPYC).", "r²SCAN+rVV10 relaxation of one image across its path, in VASP, 23 runs (66 atoms): 200 to 932 s each on 16 vCPUs (AMD EPYC, Intel Xeon).", "r²SCAN+rVV10 search for a saddle in VASP, with the guest's vibrations and any trials of other spin states there (66 atoms): 657 s on 32 vCPUs (Intel Xeon).", "single points in VASP, with any trials of other spin states, by r²SCAN+rVV10, rev-vdW-DF2, RPBE+D3(0), 4 runs (64 to 66 atoms): 2,716 to 4,648 s each on 16 vCPUs (AMD EPYC, Intel Xeon).", "single points in VASP, with any trials of other spin states, by r²SCAN+rVV10, HSE06+D3(BJ), 4 runs (64 to 66 atoms): 1,043 to 1,597 s each on 32 vCPUs (AMD EPYC, Intel Xeon).", "single points in VASP, with any trials of other spin states, by r²SCAN+rVV10 (64 atoms): 636 s on 16 vCPUs (AMD EPYC).", "the guest's vibrations by finite differences, in r²SCAN+rVV10, in VASP (2 atoms): 444 s on 8 vCPUs (Intel Xeon).", "single points in VASP, with any trials of other spin states, by r²SCAN+rVV10, rev-vdW-DF2, RPBE+D3(0) (2 atoms): 196 s on 8 vCPUs (Intel Xeon).", "single points in VASP, with any trials of other spin states, by r²SCAN+rVV10, HSE06+D3(BJ) (2 atoms): 139 s on 8 vCPUs (Intel Xeon).", "single points in VASP, with any trials of other spin states, by r²SCAN+rVV10 (2 atoms): 59 s on 8 vCPUs (Intel Xeon)."]}